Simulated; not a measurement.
{"formula": "Na3Y2UTe6", "space_group": "C2/m", "property": "band gap", "method": {"name": "HSE06, without phonons or spin–orbit coupling", "program": "dft", "known_error": "We have no test on such magnets, and in our tests on four magnetic dioxides of actinides HSE06 missed the measured gap by 0.3 eV on average."}, "notes": ["Whether the gap is direct is judged in the zone of the magnetic cell, which is twice as large as the crystal's primitive cell and folds its bands.", "Spin–orbit coupling, which is left out, splits a partly filled f shell, and may change this gap markedly.", "The remaining notes are on the crystal's structure and ground state.", "A partly filled 5f shell has several states in r²SCAN, and a calculation can end in one that is up to 0.1 eV per atom above the lowest, with another gap and another ranking of the magnetic orders.", "The ground state's moments on uranium are the spins alone, without the orbital moments that spin–orbit coupling brings. The real moments on uranium, and their order, may be quite different, or they may vanish.", "r²SCAN+rVV10 can choose the wrong magnetic order, or give one to a crystal that really has none."], "caution": "The crystal's structure or ground state is in some doubt; see the notes after the results.", "values": {"band_gap_eV": 1.35, "gap_type": "direct", "least_direct_gap_eV": 1.35, "band_gap_with_spin_orbit_eV": null}, "structure": {"cell": {"a": 7.693, "b": 13.327, "c": 7.862, "beta": 109.05}, "sites": [["Na", "2a", 0, 0, 0], ["Na", "4g", 0, 0.3353, 0], ["Y", "4h", 0, 0.167, 0.5], ["U", "2d", 0, 0.5, 0.5], ["Te", "4i", 0.2387, 0, 0.7381], ["Te", "8j", 0.2498, 0.3298, 0.7383]], "relaxed_in": "r²SCAN+rVV10", "starting_structure": "a calculated one from the Alexandria database"}, "ground_state": {"method": "r²SCAN+rVV10", "program": "dft", "energy_above_hull_meV_per_atom": 2, "band_gap_eV": 0.44, "band_gap_with_spin_orbit_eV": 0.33, "magnetic_order": "antiferromagnetic"}, "notes_on_the_results": {"notes": ["HSE06 with spin–orbit coupling isn't set up here for magnets. The change that the coupling makes in r²SCAN+rVV10 would leave a gap of 1.24 eV, but what it does to this partly filled shell there needn't hold in HSE06.", "The remaining notes are on the crystal's structure and ground state.", "The ground state's band edges weren't searched for again with spin–orbit coupling, so its gap with that may be too wide."]}, "run_times": {"this_property": ["HSE06 single point with band energies, 2 runs (24 atoms, 12 k-points, bands at 6 k-points, spin-polarised): 25 to 34 min each on 32 vCPUs.", "PBEsol+U single point, 2 runs (24 atoms, 4 k-points, spin-polarised): 30 s to 9.4 min each on 4 vCPUs (Intel Xeon).", "PBEsol+U search for the lowest filling of the orbitals (24 atoms, 4 k-points, spin-polarised, light settings): 6.1 min on 4 vCPUs (Intel Xeon).", "Together these used 32 vCPU-hours."]}}